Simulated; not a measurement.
{"formula": "LiBaGdS3", "space_group": "Cmcm", "property": "relaxed structure and formation energy", "method": {"name": "r²SCAN", "program": "dft", "known_error": "On compounds other than oxides and halides in our tests, it missed measured formation enthalpies by 0.06 eV per atom and volumes by 1.6% on average. Its competing phases and elements may have used any of our builds. Put on one zero, their energies agreed within 0.13 meV per atom in nine of ten, but about one magnetic run in fifty ended in another state."}, "notes": ["A learned potential took the relaxation's first steps, and DFT finished it. No distortion of lower symmetry was looked for, except any that an order of spins or orbitals brings, so the crystal may be unstable against one.", "The hull is built from a list of measured and predicted phases of these elements, in the same method. Most of those were relaxed by a learned potential and then loosely by DFT, which in a few left the potential's cell as it was.", "A label such as S1 counts that element's sites, in the structure's order.", "Our list of phases has no other structure of this formula, so none was compared.", "Its gap is called direct or indirect in the zone of the magnetic cell, which is 4 times as large as the crystal's primitive cell and folds its bands.", "The gap in r²SCAN is typically 20 to 30% too narrow, by our tests.", "r²SCAN can choose the wrong magnetic order, or give one to a crystal that really has none."], "structure": {"cell": {"a": 4.123, "b": 13.523, "c": 10.394}, "sites": [["Li", "4c", 0, 0.4711, 0.25], ["Ba", "4c", 0, 0.7452, 0.25], ["Gd", "4a", 0, 0, 0], ["S", "4c", 0, 0.0669, 0.25], ["S", "8f", 0, 0.3693, 0.0632]], "relaxed_in": "r²SCAN", "before_relaxation": {"source": "a calculated one from the Open Quantum Materials Database", "space_group": "Pnma", "cell": {"a": 10.412, "b": 4.122, "c": 13.569}, "sites": [["Li", "4c", 0.2407, 0.25, 0.2224], ["Ba", "4c", 0.2587, 0.25, 0.4958], ["Gd", "4c", 0.009, 0.25, 0.7474], ["S", "4c", 0.0534, 0.25, 0.1207], ["S", "4c", 0.2578, 0.25, 0.8178], ["S", "4c", 0.4264, 0.25, 0.1186]]}}, "values": {"formation_energy_eV_per_atom": -2.228, "energy_above_hull_meV_per_atom": 0, "cohesive_energy_eV_per_atom": 4.98, "band_gap_eV": 2.28, "gap_is_direct": true, "least_direct_gap_eV": 2.28, "density_g_per_cm3": 4.56, "volume_Å3_per_atom": 24.14, "magnetic_order": "antiferromagnetic", "kind_of_order_is_decided_in_this_method": true, "net_moment_μB_per_formula_unit": 0.0, "dimensions_of_bonding": 3, "is_polar": false, "nearest_neighbours_Å": {"Li–S": 2.38, "Gd–S": 2.75, "Ba–S": 3.17}, "neighbours": {"Li": "4 S (2 at 2.38 and 2 at 2.43 Å) [LiS₄ tetrahedron, angles 108 to 116°]", "Ba": "8 S (2 at 3.17, 4 at 3.29 and 2 at 3.60 Å)", "Gd": "6 S (2 at 2.75 and 4 at 2.79 Å) [GdS₆ octahedron, angles 85 to 95°]", "S1": "2 Li at 2.43 Å (116° apart), 2 Gd at 2.75 Å and 2 Ba at 3.17 Å", "S2": "1 Li at 2.38 Å, 2 Gd at 2.79 Å and 3 Ba (2 at 3.29 and 1 at 3.60 Å)"}, "shortest_distances_of_other_pairs_Å": {"Li–Gd": 3.34, "Li–Ba": 3.69}, "lowest_mixture_of_other_formulas": [{"formula": "BaGd2S4", "space_group": "Pnma", "share_of_atoms": 0.583, "formation_energy_eV_per_atom": -2.441, "structure_is_from": "the Materials Project"}, {"formula": "Li2S", "space_group": "Fm-3m", "share_of_atoms": 0.25, "formation_energy_eV_per_atom": -1.511, "structure_is_from": "the Materials Project"}, {"formula": "BaS", "space_group": "Fm-3m", "share_of_atoms": 0.167, "formation_energy_eV_per_atom": -2.428, "structure_is_from": "the Materials Project"}], "energy_above_that_mixture_meV_per_atom": -22}, "notes_on_the_results": {"notes": ["The crystal's relaxation began in space group Pnma with 24 atoms in the primitive cell, and ended within 0.03 Å of the higher symmetry of space group Cmcm.", "Through its 4 S, Li shares edges with 3 Ba and 4 Gd, and corners with 2 Li (Li–S–Li 116°) and 4 Ba. Through its 8 S, Ba shares faces with 2 Ba, edges with 3 Li, 4 Ba and 6 Gd, and corners with 4 Li and 4 Gd. Through its 6 S, Gd shares edges with 4 Li, 6 Ba and 2 Gd, and corners with 4 Ba and 2 Gd (Gd–S–Gd 142°).", "The formation energy is relative to bcc Li, bcc Ba, ferromagnetic hcp Gd and orthorhombic S₈.", "The relaxed crystal is itself among the listed phases, one from OQMD."]}, "run_times": {"relaxation_and_ground_state": ["The learned potential PET-OMat, first guess at the structure, which DFT may not use (24 atoms): 9 s on 4 vCPUs (AMD EPYC).", "r²SCAN single point, 7 runs (24 atoms, spin-polarised): from 36 s (12 k-points, light settings) to 49 s (20 k-points) on 4 vCPUs (Intel Xeon), summing to 4.8 min.", "r²SCAN single point, 8 runs (48 atoms, spin-polarised, light settings): from 8 s (6 k-points) to 15 s (8 k-points) on 16 vCPUs (AMD EPYC), summing to 93 s.", "r²SCAN relaxation, 9 runs (spin-polarised): from 12 s (24 atoms, 20 k-points, 2 steps) to 72 s (48 atoms, 36 k-points, 2 steps) on 16 vCPUs, summing to 4.8 min.", "r²SCAN single point with band energies, 2 runs (48 atoms, 36 k-points, spin-polarised): 81 s (bands at 34 k-points) and 82 s (bands at 5 k-points) on 16 vCPUs (Intel Xeon).", "Together these used 2.8 vCPU-hours."]}}